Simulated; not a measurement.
{"formula": "C12H20MgN2", "space_group": "P-1", "property": "refractive index and optical absorption", "method": {"name": "r²SCAN+rVV10 by independent particles, moved to HSE06's gap, without excitons, local fields, phonons or spin–orbit coupling", "program": "dft", "known_error": "In our tests on three crystals of molecules or rare-gas atoms the refractive index was 6 to 9% too high, partly because their relaxed cells are denser than the measured ones."}, "notes": ["Local fields, which are strong in a molecule or a molecular ion, would lower the index most along its bonds, and can halve the birefringence.", "The onsets rest on HSE06's gap, which is too narrow in such crystals, and leave out excitons, which lower a real edge and so take back much of that error, or reverse it. In our two tests, that gap lay 0.3 and 0.4 eV above the measured edge of absorption.", "Coordinates of k are in the reciprocal axes of the conventional cell."], "caution": "The crystal's structure or ground state is in some doubt; see the notes after the results.", "values": {"refractive_index_at_long_wavelengths": 1.72, "electronic_permittivity": 2.95, "refractive_index_at_589_nm": 1.79, "refractive_index_at_589_nm_by_polarisation": {"at 37° from b": 1.61, "at 51° from a": 1.8, "at 31° from c": 1.95}, "birefringence_at_long_wavelengths": 0.271, "birefringence_at_589_nm": 0.341, "abbe_number": null, "onset_of_direct_absorption_at_1_per_μm_eV": 2.62, "onset_above_band_gap_eV": 0.03, "onset_of_direct_absorption_at_10_per_μm_eV": 2.84, "direct_absorption_at_589_nm_per_μm": 0, "efficiency_of_an_ideal_solar_cell_0.5_μm_thick_by_direct_absorption_percent": 7.4}, "structure": {"cell": {"a": 8.403, "b": 8.74, "c": 9.28, "alpha": 88.78, "beta": 83.84, "gamma": 64.6}, "sites": [["N", "2i", 0.1282, 0.0398, 0.0919], ["N", "2i", 0.3239, 0.838, 0.8461], ["H", "2i", 0.0184, 0.7936, 0.453], ["H", "2i", 0.0412, 0.7609, 0.7587], ["H", "2i", 0.0776, 0.5817, 0.0206], ["H", "2i", 0.0811, 0.4744, 0.6676], ["H", "2i", 0.1628, 0.5784, 0.412], ["H", "2i", 0.1827, 0.4495, 0.1606], ["H", "2i", 0.215, 0.7414, 0.3357], ["H", "2i", 0.2081, 0.357, 0.8055], ["H", "2i", 0.2371, 0.2622, 0.6321], ["H", "2i", 0.2554, 0.602, 0.0908], ["H", "2i", 0.2431, 0.1539, 0.3878], ["H", "2i", 0.2478, 0.8713, 0.567], ["H", "2i", 0.284, 0.5905, 0.6821], ["H", "2i", 0.4047, 0.9517, 0.5905], ["H", "2i", 0.4365, 0.5025, 0.8124], ["H", "2i", 0.4267, 0.2991, 0.2669], ["H", "2i", 0.4685, 0.762, 0.4881], ["H", "2i", 0.5137, 0.8955, 0.2304], ["H", "2i", 0.4594, 0.2566, 0.0346], ["H", "2i", 0.513, 0.4857, 0.626], ["Mg", "2i", 0.0766, 0.0531, 0.8676], ["C", "2i", 0.007, 0.709, 0.2355], ["C", "2i", 0.0904, 0.1396, 0.2142], ["C", "2i", 0.1056, 0.7063, 0.3652], ["C", "2i", 0.137, 0.5802, 0.1205], ["C", "2i", 0.1379, 0.3474, 0.7156], ["C", "2i", 0.2384, 0.0949, 0.2884], ["C", "2i", 0.3076, 0.9301, 0.0883], ["C", "2i", 0.3774, 0.9612, 0.2081], ["C", "2i", 0.3861, 0.8358, 0.5837], ["C", "2i", 0.3999, 0.8272, 0.9627], ["C", "2i", 0.4147, 0.5687, 0.7101], ["C", "2i", 0.4345, 0.7334, 0.7198]], "relaxed_in": "r²SCAN+rVV10", "starting_structure": "a measured one from the Crystallography Open Database"}, "ground_state": {"method": "r²SCAN+rVV10", "program": "dft", "energy_above_hull_meV_per_atom": 148, "magnetic_order": "none"}, "notes_on_the_results": {"notes": ["Every transition is moved up by 0.86 eV, which makes the least direct gap 2.62 eV, as in HSE06. The band gap in HSE06 is 2.59 eV, and without phonons nothing is absorbed between the two.", "The transition across r²SCAN+rVV10's least direct gap, at the zone-boundary point k = (0.5, 0.5, 0.5), is weak: its Kane energy 2|p|²/m is 0.08 eV, as a mean over polarisations. The first transition at that point whose mean Kane energy is 1 eV or more lies 1.38 eV higher.", "Some polarisation reaches 1 per μm at 2.62 eV, and at 2.81 eV all of them do, a spread of 0.19 eV. The first polarisation lies at 45° from c and the last at 33° from a, 78° apart.", "Up to 10 eV, the mean ε₂, smoothed by 0.1 eV, has 5 peaks, of which the lowest in energy and the most prominent are 0.99 at 2.9 eV, 4.7 at 4.2 eV, 1.1 at 5.2 eV and 2.3 at 6.6 eV.", "The mean index rises by 0.1296 from 656 to 486 nm, for an Abbe number of 6.1, which doesn't count, since the crystal absorbs at or near those wavelengths.", "Sunlight (AM1.5G) offers 5.1 mA/cm² above the band gap of 2.59 eV, of which a film 500 nm thick on a mirror, with no reflection at its front, absorbs 3.5. With only the radiative loss of a perfect absorber with that gap, a film's efficiency would be 7.4%.", "The remaining notes are on the crystal's structure and ground state.", "Its volume ends 6% smaller than in the measured structure from which it began. The calculation leaves out thermal and zero-point expansion.", "In our tests on crystals of molecules, so narrow a gap in r²SCAN+rVV10 was typically 25 to 40% narrower than HSE06's, which may itself be too narrow."]}, "run_times": {"this_property": ["HSE06 single point with band energies (70 atoms, 18 k-points, bands at 6 k-points): 31 s on 32 vCPUs (Intel Xeon).", "r²SCAN+rVV10 single point with independent-particle optics (70 atoms, 36 k-points, 245 bands, k·p interpolation between the k-points): 92 s on 16 vCPUs (Intel Xeon).", "r²SCAN+rVV10 single point with independent-particle optics (70 atoms, 36 k-points, 1 k-point for the optics, 88 empty bands): 60 s on 16 vCPUs (Intel Xeon).", "Together these used 57 vCPU-minutes."]}}